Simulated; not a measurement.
{"formula": "Ag6ClF7", "space_group": "R3", "property": "elastic stiffness", "method": {"name": "r²SCAN, from the stresses under strains of about 1% with the atoms relaxed, at 0 K", "program": "dft", "known_error": "In our tests of r²SCAN on semiconductors and insulators without moments, the bulk modulus was typically 6% from the measured one (167 crystals), and the shear modulus 4%, mostly too high (57). The strained cells have tetrahedra with Blöchl's correction."}, "notes": ["The constants are the independent ones, in Voigt's notation, with x along a and y in the plane of a and b.", "The first three moduli are a polycrystal's, as Hill's means of Reuss's and Voigt's bounds, and they give the sound speeds and the Debye temperature. The hydrostatic bulk modulus is a single crystal's, in the limit of zero pressure. The minimum conductivity is Cahill's estimate of what vibrations alone would carry in the same solid fully disordered, at high temperature, and isn't the crystal's.", "An elastically stable crystal can still have unstable vibrations.", "The remaining notes are on the crystal's structure and ground state.", "r²SCAN puts Cu's and Ag's filled d levels too high, so such a compound's gap is typically 1 to 2 eV too narrow, and can close."], "caution": "The crystal's structure or ground state is in some doubt; see the notes after the results.", "structure": {"cell": {"a": 6.919, "c": 15.675}, "sites": [["Ag", "9b", 0.0039, 0.3151, 0], ["Ag", "9b", 0.0238, 0.6865, 0.1512], ["Cl", "3a", 0, 0, 0.4019], ["F", "3a", 0, 0, 0.0493], ["F", "9b", 0.029, 0.384, 0.5101], ["F", "9b", 0.0813, 0.6792, 0.3061]], "relaxed_in": "r²SCAN", "starting_structure": "a calculated one from the Alexandria database"}, "values": {"bulk_modulus_GPa": 55.8, "shear_modulus_GPa": 9.2, "young_modulus_GPa": 26.1, "poisson_ratio": 0.42, "elastically_stable": true, "elastic_constants_GPa": {"C11": 71.6, "C12": 55.2, "C13": 49.7, "C33": 58.3, "C44": 11.7, "C14": 1.4, "C15": -0.5}, "density_g_per_cm3": 6.25, "hydrostatic_bulk_modulus_GPa": 54.9, "bulk_modulus_bounds_GPa": [54.9, 56.7], "shear_modulus_bounds_GPa": [8.9, 9.4], "universal_anisotropy_index": 0.32, "bulk_over_shear_modulus": 6.08, "young_moduli_along_x_y_z_GPa": [23.2, 23.2, 19.3], "linear_compressibilities_along_x_y_z_per_TPa": [3.51, 3.51, 11.2], "longitudinal_sound_speed_km_per_s": 3.3, "transverse_sound_speed_km_per_s": 1.21, "mean_sound_speed_km_per_s": 1.38, "debye_temperature_K": 164, "minimum_lattice_thermal_conductivity_W_per_m_K": 0.51}, "ground_state": {"method": "r²SCAN", "program": "dft", "energy_above_hull_meV_per_atom": 40, "magnetic_order": "none"}, "notes_on_the_results": {"notes": ["The remaining notes are on the crystal's structure and ground state.", "Started from a learned potential's guess instead, DFT relaxes the crystal into another form, with space group R3 and 16.21 Å³ per atom, which is 9 meV per atom lower, and which the energy above the hull doesn't count."]}, "run_times": {"this_property": ["r²SCAN relaxation in a fixed cell for the elastic constants, 5 runs (14 atoms, 11×11×11 k-mesh): from 79 s (5 steps) to 98 s (7 steps) on 16 vCPUs, summing to 7.7 min.", "r²SCAN single point for the elastic constants (14 atoms, 11×11×11 k-mesh): 19 s on 16 vCPUs (AMD EPYC).", "Together these used 2.1 vCPU-hours."]}}